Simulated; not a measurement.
{"series": "CH3C(N)NH2* → CH3C(N)NH* + H*, on the clean faces of conductors", "what_changes": "the face", "about": "These values are gathered from the members' own records, and the series may have further members that aren't given here. A pair of members is compared in the methods that have both. The methods disagree on it if two put it in opposite orders, each by more than any stated margin, and it's otherwise too close to tell if one is within that margin. Signs are counted likewise. A percentage is null where the mean size is within the margin. Agreement between methods doesn't show that they're right.", "quantities": [{"quantity": "the reaction's energy, in eV", "methods_and_checks": ["Plane-wave PAW DFT. rev-vdW-DF2 made the structures and vibrations, from starts that learned potentials proposed, and r²SCAN+rVV10, optB88-vdW and RPBE are single points on those structures. optB88-vdW is close kin to rev-vdW-DF2, so their agreement shows little, and RPBE has no dispersion, so it binds large fragments too weakly. A star marks what is adsorbed. Each fragment is alone in its cell on a clean face, where a film that grows is crowded and rough. Energies are electronic, with no zero-point energy unless they say so. Against 9 binding energies of H, O and small molecules on Ru, Rh and Ir, derived from measurements, the mean absolute error was 0.33 eV (29% of the mean size) in rev-vdW-DF2, 0.49 (43%) in r²SCAN+rVV10, 0.33 (29%) in optB88-vdW and 0.29 (25%) in RPBE. In rev-vdW-DF2, all of them were too strong. RPBE's error is mostly that of NH₃ and two alkanes, which it binds too weakly or not at all. In rev-vdW-DF2, 7 differences between them of over 0.2 eV (0.61 on average) were 25% off, and 100% had the right sign. So rev-vdW-DF2 missed our pass mark (0.2 eV and 25%, with differences under 50% off and 85% right in sign). Trends between faces are barely tested. No measured case had a halogen, a precursor or a large ligand, or was on Mo or a compound."], "members": [{"member": "Co(0001)", "rev-vdW-DF2": -0.11, "r²SCAN+rVV10": -0.33, "optB88-vdW": -0.04, "RPBE": 0.21}, {"member": "CoAl(110)", "rev-vdW-DF2": -0.33, "r²SCAN+rVV10": -0.47, "optB88-vdW": -0.31, "RPBE": -0.22}], "agreement": {"margin": 0.05, "all methods but RPBE": {"on_each_member's_sign": {"agree": 1, "disagree": 0, "too_close_to_tell": 1}, "on_each_pair's_order": {"agree": 1, "disagree": 0}}, "all methods": {"on_each_member's_sign": {"agree": 1, "disagree": 1}, "on_each_pair's_order": {"agree": 1, "disagree": 0}}, "r²SCAN+rVV10 against rev-vdW-DF2": {"on_each_member's_sign": {"agree": 2, "disagree": 0}, "on_each_pair's_order": {"agree": 1, "disagree": 0}, "mean_difference": -0.18, "mean_absolute_difference_as_percent_of_the_mean_size": 81.8, "mean_absolute_difference_in_changes_between_members_as_percent_of_their_mean_size": 36.4}, "optB88-vdW against rev-vdW-DF2": {"on_each_member's_sign": {"agree": 1, "disagree": 0, "too_close_to_tell": 1}, "on_each_pair's_order": {"agree": 1, "disagree": 0}, "mean_difference": 0.045, "mean_absolute_difference_as_percent_of_the_mean_size": 20.5, "mean_absolute_difference_in_changes_between_members_as_percent_of_their_mean_size": 22.7}, "RPBE against rev-vdW-DF2": {"on_each_member's_sign": {"agree": 1, "disagree": 1}, "on_each_pair's_order": {"agree": 1, "disagree": 0}, "mean_difference": 0.215, "mean_absolute_difference_as_percent_of_the_mean_size": 97.7, "mean_absolute_difference_in_changes_between_members_as_percent_of_their_mean_size": 95.5}}}, {"quantity": "the barrier, as the rise from the reactants to the highest of them, the top and the products, in eV", "methods_and_checks": ["Plane-wave PAW DFT. rev-vdW-DF2 made the structures and vibrations, from starts that learned potentials proposed, and r²SCAN+rVV10, optB88-vdW and RPBE are single points on those structures. optB88-vdW is close kin to rev-vdW-DF2, so their agreement shows little, and RPBE has no dispersion, so it binds large fragments too weakly. A star marks what is adsorbed. Each fragment is alone in its cell on a clean face, where a film that grows is crowded and rough. Energies are electronic, with no zero-point energy unless they say so. Against 15 barriers of small molecules on Ru, Rh, Ir and NiAl, derived from measurements (three are those of functionals that match molecular beams, one of them RPBE), the mean absolute error was 0.41 eV (46% of the mean size) in rev-vdW-DF2, 0.50 (55%) in r²SCAN+rVV10, 0.35 (39%) in optB88-vdW and 0.16 (18%) in RPBE. On average rev-vdW-DF2 put the 7 from the gas 0.56 eV (77%) too low, the 5 splittings on the surface 0.29 eV (31%) too low and the 3 recombinations 0.28 eV (22%) too high. In rev-vdW-DF2, 29 differences between them of over 0.2 eV (0.87 on average) were 58% off, and 86% had the right sign. So rev-vdW-DF2 missed our pass mark (0.2 eV and 25%, with differences under 50% off and 85% right in sign). RPBE met it. Trends between faces are barely tested. No measured case had a halogen, a precursor or a large ligand, or was on Mo or a silicide."], "members": [{"member": "Co(0001)", "rev-vdW-DF2": 1.01, "r²SCAN+rVV10": 1.09, "optB88-vdW": 1.09, "RPBE": 1.31}, {"member": "CoAl(110)", "rev-vdW-DF2": 0.97, "r²SCAN+rVV10": 1.03, "optB88-vdW": 1.0, "RPBE": 1.04}], "agreement": {"margin": 0.05, "all methods but RPBE": {"on_each_member's_sign": {"agree": 2, "disagree": 0}, "on_each_pair's_order": {"agree": 0, "disagree": 0, "too_close_to_tell": 1}}, "all methods": {"on_each_member's_sign": {"agree": 2, "disagree": 0}, "on_each_pair's_order": {"agree": 0, "disagree": 0, "too_close_to_tell": 1}}, "r²SCAN+rVV10 against rev-vdW-DF2": {"on_each_member's_sign": {"agree": 2, "disagree": 0}, "on_each_pair's_order": {"agree": 0, "disagree": 0, "too_close_to_tell": 1}, "mean_difference": 0.07, "mean_absolute_difference_as_percent_of_the_mean_size": 7.1, "mean_absolute_difference_in_changes_between_members_as_percent_of_their_mean_size": null}, "optB88-vdW against rev-vdW-DF2": {"on_each_member's_sign": {"agree": 2, "disagree": 0}, "on_each_pair's_order": {"agree": 0, "disagree": 0, "too_close_to_tell": 1}, "mean_difference": 0.055, "mean_absolute_difference_as_percent_of_the_mean_size": 5.6, "mean_absolute_difference_in_changes_between_members_as_percent_of_their_mean_size": null}, "RPBE against rev-vdW-DF2": {"on_each_member's_sign": {"agree": 2, "disagree": 0}, "on_each_pair's_order": {"agree": 0, "disagree": 0, "too_close_to_tell": 1}, "mean_difference": 0.185, "mean_absolute_difference_as_percent_of_the_mean_size": 18.7, "mean_absolute_difference_in_changes_between_members_as_percent_of_their_mean_size": null}}}]}